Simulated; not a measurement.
{"formula": "Y3Co4B4C3", "space_group": "I4/mmm", "property": "orbital make-up of the electronic states", "method": {"name": "r²SCAN, with Löwdin's projections of the states", "program": "our DFT code", "known_error": "In our tests on 61 crystals, our DFT code and VASP agreed within 0.05 eV on a centre and 1 point on a share nine times in ten, but another choice of orbitals often changes a share by 10 to 60% of itself, and typically moves a centre by 0.1 eV, or by 0.3 for an early metal's d and 0.7 for a metal's p."}, "notes": ["Our DFT code projects the states on free atoms' orbitals, made orthogonal by Löwdin's method, and our own script averages over energy, so counts and shares are approximate.", "A shell's centre is the mean energy of the middle 80% of its filled states, over all its element's atoms, and its marks are the means around their 10% and 90% points. Its count includes its share of the bonds, so a formally empty shell has one too.", "Energies are from the Fermi level, and states are counted down to −12 eV, or −17 for Y 4d, B 2p and C 2p. A shell may have gaps between its marks, so its centre is a mean and needn't be a level. Weight in a distant band can pull a mark far out, and the centre too.", "Densities of states are of both spins, and are converged to about 5%, except beside narrow peaks and in dips. Those at the Fermi level are averaged over about 0.1 eV, so beside a steep edge they take in its tail.", "The rest of the states lies in shells that aren't named, such as most elements' outer s, or in no orbital, as between the atoms. Most metals' empty p shells aren't projected on, so their neighbours' counts and shares take in part of that weight.", "The d shell of Y is wide enough to take in part of the neighbours' states, so its weight in the filled states and at the Fermi level can be too high.", "The remaining notes are on the crystal's structure and ground state.", "r²SCAN puts the magnetic metals Cr, Fe and Co too low in energy beside many of their compounds, so one that has been made can seem unstable, most of all where that element is among its competing phases.", "r²SCAN can give a metal moments that are too large, or that the real one lacks, and can choose the wrong order."], "structure": {"cell": {"a": 3.52, "c": 25.98}, "sites": [["Y", "2a", 0, 0, 0], ["Y", "4e", 0, 0, 0.2986], ["Co", "8g", 0, 0.5, 0.1009], ["B", "4e", 0, 0, 0.1461], ["B", "4e", 0, 0, 0.4424], ["C", "2b", 0, 0, 0.5], ["C", "4e", 0, 0, 0.204]], "relaxed_in": "r²SCAN", "starting_structure": "a calculated one from the Open Quantum Materials Database"}, "values": {"filled_shells": {"Y 4d": {"electrons_per_atom": 1.9, "centre_eV": -3.29, "lower_mark_eV": null, "upper_mark_eV": -0.7}, "Co 3d": {"electrons_per_atom": 7.8, "centre_eV": -2.08, "lower_mark_eV": -4.3, "upper_mark_eV": -0.6}, "B 2p": {"electrons_per_atom": 2.6, "centre_eV": -4.3, "lower_mark_eV": -8.4, "upper_mark_eV": -1.7}, "C 2p": {"electrons_per_atom": 3.3, "centre_eV": -3.12, "lower_mark_eV": -7.5, "upper_mark_eV": -0.7}}, "states_at_the_fermi_level_per_eV_per_atom": 0.43, "mean_states_per_eV_per_atom_in_ranges_from_the_fermi_level": {"−1.5 to 0 eV": 0.78, "−0.3 to 0 eV": 0.54, "0 to 0.3 eV": 0.41, "0 to 1.5 eV": 0.38}, "shares_at_the_fermi_level_percent": {"Co 3d": 67, "C 2p": 11, "Y 4d": 10, "B 2p": 8, "the rest": 4}, "states_at_the_fermi_level_per_eV_per_atom_of_its_element": {"Y 4d": 0.2, "Co 3d": 1.01, "B 2p": 0.11, "C 2p": 0.21}}, "ground_state": {"method": "r²SCAN", "program": "our DFT code", "energy_above_hull_meV_per_atom": 58, "magnetic_order": "antiferromagnetic"}, "notes_on_the_results": {"notes": ["Part of Y 4d lies far down, among the s bands, which pull its lower mark down to −10.0 eV, so that isn't given as a value.", "Within 1.5 eV of the Fermi level the density of states, per eV and atom and averaged over about 0.1 eV, is highest (1.29) at the lower end of that range. Within 1.5 eV of the Fermi level it is lowest (0.28) at +0.65 eV."]}, "run_times": {"this_property": ["Our DFT code, r²SCAN single point with density of states (14 atoms, 10×10×10 k-mesh, 19×19×19 k-mesh for the density of states, spin-polarised): 3.1 min on 16 vCPUs (AMD EPYC)."]}}